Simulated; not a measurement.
{"material": "amorphous Si₉₅Mg₅ oxynitride with 95% N", "family": "silicate glasses and oxynitrides", "design": {"base": "Si", "second": "Mg", "second_percent": 5, "third": null, "third_percent": 0, "fourth": null, "fourth_percent": 0, "nitrogen": 95}, "nominal_atomic_percent": {"Mg": 2.15, "N": 54.09, "O": 2.85, "Si": 40.91}, "method": "One cell of this glass, which learned potentials quenched from the melt and DFT then relaxed. One cell's values scatter about the glass's. Springs kept the hot anions from pairing. So fast a quench leaves more disorder than a real glass has, and the composition may really crystallise or unmix. VASP then calculated the cells in r²SCAN+rVV10 at one k-point, without spin. A cell counts as relaxed if no force is over 0.15 eV/Å. A learned potential proposes how the ions follow a strain or a field, and directions in which it slides are pinned. That can leave one cell's modulus a fifth too high. The moduli are Voigt's averages, an upper bound. Neighbours are counted within 1.32 times the cation's usual distance to its three nearest anions, and their means are over the cations. The mean bond length averages each kind of bond's median. The formation energy is from the elements' crystals and molecules, whose runs had their own cutoff and k-meshes, with no correction. The electrons' responses are plain r²SCAN's. The spectrum is of independent electrons on a finer mesh, with the empty bands raised by HSE06's shift. Tauc's line is fitted where α is 30,000 to 200,000 per cm, and no gap is given where it ends well below the cells' lowest transitions. The index is at 633 nm, from ε∞ in a finite field, with that spectrum's dispersion.", "check_against_measurements": {"summary": "Against measurements on dense films and bulk glasses of oxides and oxynitrides, this method's mean error, and its root-mean-square error in a change, were: density 1% low and 5% (45 cases); Young's modulus 18% low and 21% (29 cases); index 1% high and 3% (34 cases); dielectric constant κ 3% low and 37% (76 cases); Tauc gap 13% low and 23% (31 cases, and 1 with no value). Over amorphous materials of all sorts, they were 1% high and 2% for 50 bond lengths, and 1% high and 13% for 53 coordination numbers. No formation energy or thermal conductivity was compared.", "properties": {"density": {"bar": "met", "least_change_taken_as_resolved": "12%"}, "Young's modulus": {"bar": "missed, with an error in a change of 21% (23% among films), against a bar of 11% and 64% for predicting no change", "least_change_taken_as_resolved": "26%"}, "refractive index": {"bar": "missed, with an error in a change of 4.1% among films, against a bar of 3.5% and 19% for predicting no change", "least_change_taken_as_resolved": "7%"}, "dielectric constant κ": {"bar": "missed, with an error in a change of 37% (45% among films), against a bar of 15% and 90% for predicting no change", "least_change_taken_as_resolved": "45%"}, "Tauc gap": {"bar": "missed, with an error in a change of 23%, against a bar of 9% and 39% for predicting no change", "least_change_taken_as_resolved": "26%"}, "mean bond length": {"bar": "missed, with an error in a change of 2.7% among films, against a bar of 2% and 22% for predicting no change", "least_change_taken_as_resolved": "4%"}, "mean coordination number": {"bar": "missed, with an error in a change of 13% (15% among films), against a bar of 10% and 69% for predicting no change", "least_change_taken_as_resolved": "17%"}}}, "atoms_in_the_cell": {"Mg": 3, "N": 54, "O": 2, "Si": 40}, "density_g_per_cm3": 2.955, "youngs_modulus_gpa": 244.767, "mean_coordination": 4.07, "mean_bond_length_angstrom": 1.767, "formation_energy_ev_per_atom": -1.147, "bulk_modulus_gpa": 163.128, "shear_modulus_gpa": 97.913, "failures": [], "structure_from_the_learned_potential": {"cubic_cell_side_angstrom": 10.368, "positions_angstrom": {"Mg": [[0.052, 8.074, 5.913], [2.564, 3.39, 8.626], [6.341, 7.585, 8.769]], "N": [[8.092, 7.051, 4.827], [9.575, 4.212, 1.897], [4.407, 5.442, 1.569], [5.417, 2.801, 2.249], [5.764, 5.667, 5.763], [6.844, 3.275, 8.746], [0.42, 7.873, 3.6], [1.779, 5.213, 8.327], [1.656, 9.147, 1.145], [8.083, 4.271, 5.761], [5.904, 2.796, 4.962], [7.286, 0.371, 8.888], [5.674, 8.24, 4.318], [0.546, 7.38, 9.504], [10.099, 5.527, 4.345], [10.149, 9.78, 6.855], [5.174, 9.111, 8.209], [5.937, 5.667, 8.515], [3.466, 7.25, 9.758], [4.31, 8.324, 1.738], [3.023, 9.602, 3.315], [3.879, 7.036, 7.135], [8.664, 5.498, 9.73], [8.297, 9.281, 3.597], [7.769, 9.617, 0.992], [5.202, 1.443, 7.375], [1.513, 6.5, 5.852], [7.256, 10.118, 6.18], [4.363, 2.978, 9.773], [0.657, 2.818, 3.839], [0.844, 0.214, 3.77], [1.775, 5.166, 3.032], [0.618, 1.451, 1.39], [3.926, 1.397, 4.674], [3.561, 0.845, 0.935], [8.268, 8.078, 9.364], [8.657, 1.621, 2.561], [6.296, 0.39, 3.39], [7.197, 4.336, 0.973], [8.773, 1.893, 7.532], [2.408, 9.196, 5.863], [3.191, 7.085, 4.19], [2.178, 9.353, 8.518], [1.821, 1.242, 6.167], [10.056, 10.152, 9.726], [2.843, 3.155, 1.527], [4.315, 3.779, 7.131], [6.239, 7.086, 0.421], [6.511, 5.231, 3.502], [0.335, 3.726, 6.474], [8.867, 2.235, 10.258], [1.452, 1.995, 9.489], [9.633, 6.291, 7.138], [8.625, 6.999, 1.842]], "O": [[1.887, 5.5, 0.56], [9.485, 1.713, 5.394]], "Si": [[8.4, 9.755, 9.738], [5.814, 4.535, 2.107], [4.869, 5.546, 7.207], [6.84, 9.56, 4.557], [2.093, 1.886, 0.712], [4.151, 8.24, 3.434], [7.769, 0.129, 2.469], [0.841, 5.362, 6.986], [9.006, 7.69, 3.413], [4.32, 2.42, 0.966], [0.282, 4.365, 3.251], [6.383, 6.692, 4.555], [1.486, 10.1, 7.063], [2.526, 0.263, 4.734], [0.022, 1.418, 10.154], [0.058, 1.474, 2.953], [2.78, 4.812, 1.713], [0.795, 2.38, 5.484], [1.265, 9.206, 2.863], [5.221, 2.862, 8.388], [1.016, 9.023, 9.851], [6.531, 4.323, 5.004], [4.604, 6.98, 0.719], [3.286, 9.681, 1.525], [5.356, 1.791, 3.674], [8.655, 5.434, 1.115], [3.696, 8.328, 8.385], [7.026, 4.819, 9.468], [4.617, 2.339, 6.024], [1.961, 6.323, 9.559], [7.606, 7.912, 0.755], [9.401, 6.821, 8.867], [1.427, 6.434, 4.092], [8.513, 2.93, 1.412], [8.944, 5.747, 5.561], [6.103, 10.368, 7.633], [7.869, 1.984, 8.924], [8.886, 0.462, 6.535], [9.08, 3.094, 6.41], [2.924, 7.498, 5.829]]}}, "structure_relaxed_by_dft": {"cubic_cell_side_angstrom": 10.37, "positions_angstrom": {"Mg": [[0.066, 8.076, 5.906], [2.572, 3.389, 8.633], [6.343, 7.586, 8.784]], "N": [[8.088, 7.051, 4.829], [9.569, 4.215, 1.9], [4.408, 5.436, 1.563], [5.445, 2.793, 2.235], [5.765, 5.663, 5.766], [6.844, 3.276, 8.736], [0.418, 7.885, 3.605], [1.773, 5.21, 8.336], [1.656, 9.157, 1.146], [8.086, 4.267, 5.761], [5.899, 2.801, 4.954], [7.277, 0.372, 8.889], [5.674, 8.239, 4.324], [0.547, 7.382, 9.509], [10.102, 5.545, 4.336], [10.16, 9.778, 6.853], [5.175, 9.107, 8.209], [5.935, 5.672, 8.53], [3.458, 7.249, 9.766], [4.309, 8.325, 1.738], [3.029, 9.608, 3.319], [3.881, 7.035, 7.14], [8.668, 5.504, 9.724], [8.298, 9.277, 3.597], [7.776, 9.629, 0.991], [5.204, 1.439, 7.371], [1.517, 6.5, 5.858], [7.259, 10.116, 6.186], [4.369, 2.986, 9.775], [0.652, 2.826, 3.843], [0.861, 0.228, 3.765], [1.783, 5.168, 3.039], [0.604, 1.461, 1.393], [3.921, 1.409, 4.671], [3.561, 0.848, 0.933], [8.269, 8.085, 9.372], [8.653, 1.627, 2.565], [6.296, 0.386, 3.394], [7.201, 4.341, 0.959], [8.778, 1.889, 7.535], [2.419, 9.201, 5.868], [3.187, 7.093, 4.189], [2.182, 9.356, 8.527], [1.822, 1.242, 6.162], [10.059, 10.154, 9.719], [2.853, 3.145, 1.538], [4.316, 3.774, 7.131], [6.237, 7.094, 0.428], [6.506, 5.23, 3.497], [0.328, 3.732, 6.476], [8.858, 2.229, 10.258], [1.448, 2.001, 9.497], [9.63, 6.297, 7.139], [8.624, 6.999, 1.841]], "O": [[1.883, 5.485, 0.562], [9.487, 1.705, 5.395]], "Si": [[8.401, 9.766, 9.736], [5.823, 4.537, 2.096], [4.879, 5.552, 7.214], [6.846, 9.555, 4.561], [2.085, 1.885, 0.72], [4.152, 8.242, 3.435], [7.773, 0.128, 2.475], [0.838, 5.367, 6.993], [9.013, 7.684, 3.416], [4.329, 2.42, 0.964], [0.282, 4.372, 3.248], [6.38, 6.69, 4.559], [1.495, 10.103, 7.067], [2.529, 0.268, 4.735], [0.013, 1.418, 10.152], [0.051, 1.48, 2.96], [2.781, 4.806, 1.717], [0.797, 2.388, 5.484], [1.269, 9.212, 2.866], [5.219, 2.859, 8.388], [1.018, 9.027, 9.854], [6.534, 4.322, 5.002], [4.602, 6.981, 0.719], [3.29, 9.686, 1.526], [5.358, 1.79, 3.668], [8.658, 5.437, 1.109], [3.693, 8.331, 8.39], [7.037, 4.814, 9.465], [4.62, 2.339, 6.024], [1.955, 6.321, 9.568], [7.603, 7.921, 0.76], [9.403, 6.828, 8.865], [1.424, 6.437, 4.097], [8.523, 2.926, 1.409], [8.945, 5.748, 5.563], [6.105, 10.365, 7.635], [7.864, 1.982, 8.92], [8.891, 0.453, 6.537], [9.078, 3.09, 6.415], [2.929, 7.499, 5.832]]}}, "run_times": ["melt and quench on the learned potential PET-MAD-S 1.6 (with VASP's single points, to correct its pressure), 6 runs (99 to 100 atoms): 6,410 to 7,609 s each on 4 vCPUs (AMD EPYC).", "r²SCAN+rVV10 relaxation in VASP, 6 runs (99 to 100 atoms): 210 to 352 s each on 16 vCPUs (AMD EPYC, Intel Xeon).", "r²SCAN response to a field in VASP, 4 runs (100 atoms): 595 to 1,010 s each on 16 vCPUs (AMD EPYC, Intel Xeon).", "r²SCAN+rVV10 force constants in VASP, 4 runs (100 atoms): 359 to 501 s each on 16 vCPUs (AMD EPYC, Intel Xeon).", "r²SCAN+rVV10 elastic constants in VASP, 6 runs (99 to 100 atoms): 454 to 1,058 s each on 16 vCPUs (AMD EPYC, Intel Xeon).", "HSE06 levels in VASP, 4 runs (100 atoms): 85 to 123 s each on 16 vCPUs (AMD EPYC, Intel Xeon).", "r²SCAN optical spectrum in VASP, 4 runs (100 atoms): 371 to 705 s each on 16 vCPUs (AMD EPYC)."]}